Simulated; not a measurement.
{"material": "amorphous SiO₂/largely crystalline HfO₂ with an oxide layer of Mo, at 3.6×10¹⁴ cations/cm²", "family": "thinner and thicker dipole layers between amorphous silica and largely crystalline hafnia", "design": {"dopant": "Mo", "codopant": null, "share": 50, "cations": 4}, "added_cations_1e14_per_cm2": {"Mo": 3.63}, "method": "Learned potentials made this structure. NEP89 quenched the two films, and PET-MAD relaxed them, and then, with every mass set to 25 u, melted the middle of the stack at 5000 K, held it at 3200 K for 4.5 ps, cooled it to 1400 K in 9 ps and then to 100 K, and relaxed it. r²SCAN at 500 eV (PAW, Γ point, dipole correction) then relaxed it for up to 12 steps, towards 0.12 eV/Å. Atoms tagged 0 stayed where the potentials put them, and those tagged 2 moved as one body. The undoped stacks' and crystalline oxides' values were calculated beforehand in the DFT code, with the same PAW files. A threshold shift is the vacuum step of a blank, which is the same stack with a layer of HfO₂, less this stack's. The blank's layer has as many cations as this one. What HSE06 adds to the blank is taken from a blank with eight. No cell was tested for whether bonds still join the silica to the hafnia.", "check_against_measurements": "At this dose the method failed its check. With La, Al and Y, mean shifts from the blank were 0.165 V off, where predicting no shift gives 0.166, though the three came out in the measured order. From the stack with no layer, which wasn't the check's zero, they were 0.05 V off. The measured values were interpolated or scaled from other doses, and the other elements and quantities are unchecked at this one. No measured shift was compared for Mo.", "limits": "There is no silicon channel, gate metal or fixed charge, and the layer was put at the interface by hand. The potentials have no explicit long-range electrostatics. PET-MAD's energies favour large dipoles more than r²SCAN's do, so it probably exaggerates differences between layers. The slab's free faces can set its gap. The melt's height is fixed by an assumed volume for each oxide, which the added thickness mostly repeats.", "note": "This is one small glass. Its step scatters from glass to glass by 0.6 to 1.2 V, depending on the layer, so only the mean of many is a prediction. A state's shares are as the DFT code divides it among the atoms, and another division would give other shares.", "zero_of_the_shifts": "The blank only adds HfO₂ to HfO₂, which should shift nothing, yet its vacuum step lies 0.21 ± 0.05 V from that of the stack with no layer, for an unknown cause. So the zero of these shifts is unsure by about that much, and those from the blank were mostly more negative than the measured ones. This layer's mean shift is negative from the blank and positive from the stack with no layer, so the calculation doesn't show which way it moves a threshold.", "r2SCAN": {"vacuum_step_hafnia_less_silica_eV": -1.569, "slab_gap_eV": 2.309, "highest_filled_state_shares": {"O": 0.95, "Si": 0.0, "Hf": 0.05, "Mo": 0.01}, "lowest_empty_state_shares": {"O": 0.37, "Si": 0.01, "Hf": 0.03, "Mo": 0.59}, "threshold_shift_V": 0.486, "largest_force_left_eV_per_angstrom": 0.094, "dopants": {"Mo": {"effective_coordination_number": 4.33, "oxygen_bond_angstrom": 1.813, "share_of_its_oxygens_on_Si": 0.16, "share_of_its_oxygens_on_Hf": 0.74}}, "Si_O_Si_bridges": 44, "oxygens_on_one_Si": 8, "O_O_bonds": 0}, "structure_from_the_learned_potentials": {"cell_angstrom": [10.5, 10.5, 29.0], "elements": "O O Si Si Si Si O Si O O O Si O O O O O O O O Si Si Si Si O O O O O O O Si O O O O O O Si O Si O O O Si Si Si Si O O Si Si Si O O O Si O O O O O O Si Si Si O O O O O O Hf O O O Hf O Hf O O Hf Hf O Hf O O O O Hf O Hf Hf O O O O O O O O O O O O O O O O Hf O O Hf Hf O Hf O O O O Hf Hf Hf O Hf Hf Hf Hf O O O O O O Hf O O O O Hf Hf O O Hf O Mo Mo O O O Mo O O O O O O O O Mo", "tags": "0100001111100111010100100100001000100110110110111110111110110001001100001121112222212221222111221122212121111112122221121212122112112221121121211111111111111111", "positions_angstrom": [[1.488, 1.186, 7.233], [3.142, 1.251, 10.187], [5.208, 3.607, 6.577], [2.001, 6.512, 8.798], [0.108, 1.765, 7.927], [2.524, 10.424, 7.007], [9.13, 3.31, 11.89], [7.433, 0.752, 12.244], [2.183, 3.554, 10.561], [4.899, 7.969, 12.701], [8.905, 8.935, 15.777], [10.142, 4.735, 8.227], [2.964, 9.984, 8.525], [7.758, 0.29, 10.708], [4.695, 9.806, 10.676], [8.007, 5.93, 17.662], [0.076, 7.246, 5.433], [9.162, 7.841, 13.25], [6.92, 10.474, 6.445], [2.192, 7.873, 12.939], [5.449, 0.636, 6.779], [6.545, 5.991, 6.718], [3.427, 4.334, 11.223], [3.738, 6.014, 6.442], [5.057, 3.62, 8.193], [6.82, 4.104, 10.32], [7.717, 6.801, 5.962], [5.443, 2.107, 6.1], [2.614, 6.814, 5.609], [1.752, 9.341, 6.075], [2.304, 7.169, 10.237], [5.653, 4.68, 9.256], [9.348, 0.839, 7.418], [1.266, 7.563, 7.801], [9.245, 8.362, 10.72], [9.539, 5.99, 7.406], [3.376, 6.123, 8.026], [2.582, 5.906, 14.968], [8.364, 4.373, 10.86], [9.103, 8.836, 6.548], [5.639, 9.017, 11.754], [0.491, 1.729, 9.492], [10.342, 3.314, 7.447], [8.91, 0.878, 12.861], [5.215, 2.638, 13.142], [9.23, 7.217, 6.362], [1.717, 1.997, 10.549], [9.09, 7.661, 14.834], [4.421, 5.104, 10.204], [9.206, 4.406, 9.487], [9.972, 2.123, 12.746], [4.172, 0.146, 9.404], [1.908, 6.799, 11.776], [5.038, 3.646, 14.384], [8.367, 5.865, 11.555], [0.331, 6.486, 11.719], [9.359, 7.128, 11.79], [7.96, 9.428, 8.642], [0.882, 1.753, 11.956], [6.735, 8.324, 10.775], [6.523, 4.466, 6.151], [3.907, 4.44, 6.014], [3.986, 0.092, 6.259], [7.958, 9.239, 10.216], [1.427, 7.761, 6.185], [8.323, 10.082, 7.216], [4.309, 3.23, 11.974], [2.802, 5.484, 12.186], [5.176, 6.732, 6.251], [1.083, 5.178, 8.838], [6.45, 5.825, 8.369], [5.37, 0.556, 8.398], [7.24, 7.089, 19.479], [6.469, 10.038, 12.75], [7.486, 4.319, 21.745], [2.147, 0.436, 19.959], [3.685, 7.704, 14.236], [9.306, 5.766, 19.908], [7.487, 8.1, 23.124], [0.491, 6.853, 21.542], [3.986, 4.324, 21.754], [5.737, 5.435, 22.028], [3.985, 8.102, 23.129], [7.464, 0.137, 17.852], [5.737, 0.191, 22.036], [0.486, 4.323, 21.754], [9.236, 1.554, 23.516], [9.276, 0.457, 19.856], [2.235, 1.558, 23.524], [3.986, 2.854, 23.148], [5.737, 1.556, 23.514], [0.452, 7.215, 19.344], [4.168, 6.755, 19.427], [4.624, 1.207, 13.682], [2.237, 9.251, 23.56], [2.236, 4.003, 23.567], [2.471, 7.998, 19.114], [4.464, 1.576, 16.539], [9.233, 3.999, 23.566], [0.489, 9.577, 21.744], [3.979, 1.605, 21.561], [5.622, 8.14, 19.752], [2.235, 6.808, 23.507], [0.598, 9.023, 18.083], [7.485, 1.601, 21.559], [5.671, 0.757, 19.894], [8.984, 8.177, 18.987], [5.827, 5.603, 19.882], [2.358, 1.834, 14.677], [2.312, 4.184, 18.47], [8.09, 3.093, 18.69], [3.974, 6.853, 21.543], [0.524, 1.487, 19.336], [0.488, 8.101, 23.129], [5.738, 9.247, 23.556], [2.236, 0.197, 22.041], [7.486, 9.574, 21.738], [6.025, 4.573, 16.669], [0.634, 5.87, 17.906], [3.985, 9.578, 21.744], [9.396, 4.503, 18.309], [0.486, 2.854, 23.148], [4.097, 4.701, 15.799], [9.238, 6.804, 23.496], [9.142, 9.72, 17.593], [9.236, 5.434, 22.028], [2.236, 5.441, 22.033], [3.852, 1.334, 19.3], [3.888, 3.257, 19.197], [5.74, 4.0, 23.566], [10.162, 1.046, 17.42], [2.016, 2.044, 17.992], [5.735, 6.806, 23.494], [0.488, 1.606, 21.561], [7.486, 2.852, 23.144], [3.857, 10.045, 18.061], [7.861, 6.582, 15.046], [9.235, 9.244, 23.554], [2.297, 5.605, 19.959], [7.501, 1.37, 19.365], [9.238, 0.191, 22.037], [2.172, 3.908, 16.288], [7.485, 6.847, 21.54], [0.836, 2.066, 16.045], [10.241, 3.981, 16.415], [2.426, 9.17, 17.515], [0.847, 5.291, 15.445], [0.447, 4.724, 13.941], [6.644, 2.16, 12.531], [10.424, 6.885, 15.426], [6.647, 6.2, 16.389], [6.021, 7.425, 17.457], [4.079, 9.529, 14.939], [2.846, 7.95, 16.372], [10.327, 2.252, 14.336], [0.4, 3.472, 19.245], [1.935, 0.034, 16.277], [3.719, 5.543, 17.711], [5.081, 6.418, 15.184], [3.705, 0.79, 15.206]]}, "structure_after_r2SCAN": {"cell_angstrom": [10.5, 10.5, 29.0], "elements": "O O Si Si Si Si O Si O O O Si O O O O O O O O Si Si Si Si O O O O O O O Si O O O O O O Si O Si O O O Si Si Si Si O O Si Si Si O O O Si O O O O O O Si Si Si O O O O O O Hf O O O Hf O Hf O O Hf Hf O Hf O O O O Hf O Hf Hf O O O O O O O O O O O O O O O O Hf O O Hf Hf O Hf O O O O Hf Hf Hf O Hf Hf Hf Hf O O O O O O Hf O O O O Hf Hf O O Hf O Mo Mo O O O Mo O O O O O O O O Mo", "tags": "0100001111100111010100100100001000100110110110111110111110110001001100001121112222212221222111221122212121111112122221121212122112112221121121211111111111111111", "positions_angstrom": [[1.488, 1.186, 7.233], [3.138, 1.248, 10.182], [5.208, 3.607, 6.577], [2.001, 6.512, 8.798], [0.108, 1.765, 7.927], [2.524, 10.424, 7.007], [9.115, 3.305, 11.85], [7.445, 0.745, 12.226], [2.179, 3.555, 10.538], [4.873, 7.986, 12.676], [8.837, 8.991, 15.668], [10.142, 4.735, 8.227], [2.964, 9.984, 8.525], [7.782, 0.269, 10.703], [4.71, 9.825, 10.676], [7.97, 5.99, 17.53], [0.076, 7.246, 5.433], [9.144, 7.88, 13.164], [6.92, 10.474, 6.445], [2.139, 7.882, 12.897], [5.449, 0.636, 6.779], [6.545, 5.991, 6.718], [3.423, 4.336, 11.192], [3.738, 6.014, 6.442], [5.057, 3.62, 8.193], [6.809, 4.093, 10.311], [7.717, 6.801, 5.962], [5.443, 2.107, 6.1], [2.614, 6.814, 5.609], [1.752, 9.341, 6.075], [2.307, 7.174, 10.228], [5.653, 4.68, 9.256], [9.348, 0.839, 7.418], [1.266, 7.563, 7.801], [9.258, 8.325, 10.648], [9.539, 5.99, 7.406], [3.376, 6.123, 8.026], [2.54, 5.917, 14.884], [8.351, 4.371, 10.837], [9.103, 8.836, 6.548], [5.646, 9.024, 11.746], [0.483, 1.73, 9.49], [10.342, 3.314, 7.447], [8.92, 0.877, 12.844], [5.233, 2.656, 13.073], [9.23, 7.217, 6.362], [1.718, 1.996, 10.533], [9.023, 7.703, 14.744], [4.422, 5.125, 10.196], [9.193, 4.416, 9.473], [9.964, 2.132, 12.691], [4.172, 0.146, 9.404], [1.885, 6.788, 11.749], [5.042, 3.68, 14.29], [8.347, 5.855, 11.541], [0.314, 6.452, 11.674], [9.352, 7.114, 11.738], [7.96, 9.428, 8.642], [0.881, 1.754, 11.935], [6.747, 8.32, 10.784], [6.523, 4.466, 6.151], [3.907, 4.44, 6.014], [3.986, 0.092, 6.259], [7.969, 9.221, 10.204], [1.427, 7.761, 6.185], [8.323, 10.082, 7.216], [4.314, 3.215, 11.903], [2.791, 5.481, 12.162], [5.176, 6.732, 6.251], [1.083, 5.178, 8.838], [6.45, 5.825, 8.369], [5.37, 0.556, 8.398], [7.183, 7.157, 19.332], [6.484, 10.036, 12.744], [7.428, 4.39, 21.594], [2.085, 0.491, 19.809], [3.631, 7.73, 14.181], [9.262, 5.825, 19.76], [7.428, 8.171, 22.973], [0.433, 6.925, 21.391], [3.928, 4.396, 21.603], [5.679, 5.507, 21.877], [3.926, 8.174, 22.978], [7.41, 0.216, 17.702], [5.678, 0.263, 21.885], [0.428, 4.395, 21.603], [9.178, 1.625, 23.365], [9.208, 0.526, 19.707], [2.177, 1.63, 23.373], [3.928, 2.926, 22.997], [5.678, 1.627, 23.363], [0.392, 7.271, 19.199], [4.126, 6.83, 19.276], [4.643, 1.23, 13.616], [2.178, 9.322, 23.41], [2.178, 4.075, 23.416], [2.416, 8.068, 19.0], [4.396, 1.666, 16.45], [9.174, 4.071, 23.415], [0.431, 9.649, 21.593], [3.92, 1.677, 21.41], [5.573, 8.213, 19.636], [2.176, 6.88, 23.356], [0.537, 9.07, 17.953], [7.426, 1.673, 21.408], [5.611, 0.829, 19.74], [8.916, 8.245, 18.857], [5.767, 5.667, 19.73], [2.341, 1.869, 14.55], [2.262, 4.242, 18.346], [8.034, 3.162, 18.536], [3.916, 6.925, 21.392], [0.462, 1.552, 19.206], [0.43, 8.172, 22.978], [5.68, 9.318, 23.405], [2.178, 0.268, 21.89], [7.428, 9.645, 21.586], [5.987, 4.593, 16.553], [0.587, 5.935, 17.759], [3.926, 9.65, 21.593], [9.35, 4.557, 18.17], [0.428, 2.926, 22.997], [4.056, 4.708, 15.696], [9.179, 6.875, 23.345], [9.084, 9.792, 17.472], [9.178, 5.506, 21.877], [2.178, 5.512, 21.882], [3.791, 1.399, 19.15], [3.837, 3.322, 19.072], [5.681, 4.072, 23.416], [10.125, 1.094, 17.292], [1.963, 2.105, 17.883], [5.676, 6.878, 23.343], [0.43, 1.677, 21.41], [7.428, 2.924, 22.993], [3.813, 10.081, 17.928], [7.781, 6.642, 14.935], [9.177, 9.316, 23.403], [2.235, 5.677, 19.811], [7.434, 1.443, 19.212], [9.18, 0.262, 21.886], [2.136, 3.934, 16.18], [7.426, 6.919, 21.389], [0.828, 2.101, 15.939], [10.217, 4.017, 16.305], [2.368, 9.222, 17.406], [0.795, 5.35, 15.371], [0.394, 4.783, 13.864], [6.662, 2.161, 12.483], [10.35, 6.93, 15.349], [6.58, 6.229, 16.283], [5.91, 7.43, 17.367], [4.025, 9.572, 14.853], [2.777, 7.989, 16.265], [10.301, 2.318, 14.269], [0.345, 3.532, 19.117], [1.891, 0.096, 16.179], [3.664, 5.582, 17.582], [5.028, 6.436, 15.078], [3.68, 0.834, 15.108]]}, "run_times": ["melt and quench of 2 cells with the learned potential PET-MAD, 64 runs (160 atoms): 2,015 to 5,347 s each on 4 vCPUs (AMD EPYC, Intel Xeon).", "r²SCAN relaxation, 128 runs (160 atoms): 120 to 696 s each on 16 vCPUs (AMD EPYC, Intel Xeon).", "HSE06 single point, 4 runs (160 atoms): 704 to 788 s each on 16 vCPUs (AMD EPYC, Intel Xeon)."]}